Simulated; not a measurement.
{"formula": "BaNbO2N", "space_group": "P4mm", "property": "electronic permittivity and Born charges", "method": {"name": "HSE06 perturbation theory, with the ions held, on the structure from r²SCAN", "program": "dft", "known_error": "In our tests of HSE06 on 19 crystals without moments, the electronic permittivity was typically 2% from the measured one, and at worst 35% too low."}, "notes": ["The indices and the reflectance, at normal incidence, hold well below the gap and above the vibrations, and the polarisability is by Clausius and Mossotti's relation. A single permittivity is a mean over directions, and the single index and the reflectance follow from the mean electronic permittivity. The principal indices are listed lowest first, and the birefringence is their spread.", "Tensors have x along a and y in the plane of a and b, and a Born tensor is that of the atom at its site's listed position, with a row for each direction of the field.", "The structure's stability wasn't tested in HSE06.", "The remaining notes are on the crystal's structure and ground state.", "The gap in r²SCAN is typically 20 to 30% too narrow, by our tests."], "structure": {"cell": {"a": 4.051, "c": 4.468}, "sites": [["Ba", "1a", 0, 0, 0], ["Nb", "1b", 0.5, 0.5, 0.4876], ["O", "2c", 0.5, 0, 0.5597], ["N", "1b", 0.5, 0.5, 0.0855]], "relaxed_in": "r²SCAN", "starting_structure": "a calculated one from the Open Quantum Materials Database"}, "values": {"electronic_permittivity": 5.04, "refractive_index": 2.24, "principal_refractive_indices": [2.221, 2.221, 2.291], "birefringence": 0.07, "reflectance_below_the_gap": 0.147, "electronic_polarisability_Å3_per_formula_unit": 10.0, "electronic_permittivity_tensor": [[4.93, 0, 0], [0, 4.93, 0], [0, 0, 5.25]], "born_charges_e": [{"site": "Ba", "mean": 2.77, "tensor": [[2.76, 0, 0], [0, 2.76, 0], [0, 0, 2.78]]}, {"site": "Nb", "mean": 6.04, "tensor": [[6.42, 0, 0], [0, 6.42, 0], [0, 0, 5.29]]}, {"site": "O", "mean": -3.0, "tensor": [[-1.93, 0, 0], [0, -5.24, 0], [0, 0, -1.83]]}, {"site": "N", "mean": -2.81, "tensor": [[-2.01, 0, 0], [0, -2.01, 0], [0, 0, -4.42]]}]}, "ground_state": {"method": "r²SCAN", "program": "dft", "energy_above_hull_meV_per_atom": 25, "magnetic_order": "none"}, "notes_on_the_results": {"notes": ["The remaining notes are on the crystal's structure and ground state.", "The crystal lies 25 meV per atom above another structure of this formula, one from our own calculations in space group Pmc2_1."]}, "run_times": {"this_property": ["HSE06 single point (5 atoms, 54 k-points): 6 s on 16 vCPUs (AMD EPYC).", "HSE06 DFPT permittivity and Born charges with their ground state (5 atoms, 54 k-points, further k-points of its own for the field's response): 27 s on 16 vCPUs (AMD EPYC).", "Together these used 8.8 vCPU-minutes."]}}